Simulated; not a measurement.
{"formula": "Ce2PmSm3N6", "space_group": "C2/m", "property": "Bader charges", "method": {"name": "r²SCAN, with Bader's analysis of the density", "program": "our DFT code", "known_error": "In our tests on ten compounds of lanthanides with 4f in the core, our DFT code's charge on the lanthanide was 0.03 to 0.08 e higher than VASP's, and no other element's differed by more."}, "notes": ["A Bader charge is not an oxidation state: in a salt it's usually smaller, and in an alloy it also counts how the atoms share the space.", "Our own script averages the atoms' charges, and gives any maximum of the density on a bond between two like atoms of a non-metal or metalloid to those atoms.", "Electrons between the atoms, as in an electride, count as an atom's unless the density has a maximum there.", "The remaining notes are on the crystal's structure and ground state.", "Pm and Sm are calculated as trivalent, with their 4f electrons held in the core, so those moments and levels are left out. Their PAW files are pslibrary's, regenerated with an added f projector that was set by agreement with VASP.", "r²SCAN leaves the 4f electron of trivalent Ce at the Fermi level, which can make an insulator a metal. A partly filled 4f shell has several states in r²SCAN, and a calculation can end in one that is up to 0.1 eV per atom above the lowest.", "r²SCAN can give a metal moments that are too large, or that the real one lacks, and can choose the wrong order."], "caution": "The crystal's structure or ground state is in some doubt; see the notes after the results.", "structure": {"cell": {"a": 6.199, "b": 10.736, "c": 6.202, "beta": 109.46}, "sites": [["Ce", "4g", 0, 0.3333, 0], ["Pm", "2a", 0, 0, 0], ["Sm", "2d", 0, 0.5, 0.5], ["Sm", "4h", 0, 0.1669, 0.5], ["N", "4i", 0.2569, 0, 0.7524], ["N", "8j", 0.2481, 0.3303, 0.7535]], "relaxed_in": "r²SCAN", "starting_structure": "a calculated one from the Alexandria database"}, "values": {"mean_charges_e": {"Ce": 1.84, "Pm": 1.79, "Sm": 1.8, "N": -1.81}, "mean_basin_volumes_Å3": {"Ce": 17.6, "Pm": 17.0, "Sm": 16.6, "N": 15.5}}, "ground_state": {"method": "r²SCAN", "program": "our DFT code", "energy_above_hull_meV_per_atom": 0, "magnetic_order_without_the_4f_moments_of_Pm_and_Sm": "antiferromagnetic", "kind_of_order_is_decided_in_this_method": false}, "notes_on_the_results": {"notes": ["The remaining notes are on the crystal's structure and ground state.", "The magnetic order is undecided, since the lowest states are too close to rank with confidence."]}, "run_times": {"this_property": ["Our DFT code, r²SCAN single point with Bader charges (24 atoms, 256 k-points, spin-polarised): 85 s on 16 vCPUs (Intel Xeon)."]}}